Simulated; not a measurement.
{"formula": "KInS2", "space_group": "C2/c", "property": "relaxed structure and ground state", "method": {"name": "r²SCAN", "program": "dft", "in_general": "The crystal is relaxed with density functional theory in a plane-wave PAW code, using r²SCAN, a meta-GGA functional, with spin. DFT starts from a learned potential's guess (PET-MAD or PET-OMat) where that lies near the starting structure, and from the starting structure too where the guess goes far. A few collinear magnetic orders are tried wherever a moment survives, and the relaxation keeps the starting symmetry unless such an order lowers it. All this is at 0 K, for perfectly ordered crystals, without zero-point energy, spin–orbit coupling, a Hubbard U or long-range dispersion forces."}, "structure": {"cell": {"a": 11.081, "b": 11.079, "c": 15.093, "beta": 101.12}, "sites": [["K", "8f", 0.0376, 0.192, 0.3825], ["K", "8f", 0.2116, 0.4456, 0.1185], ["In", "8f", 0.1002, 0.186, 0.6555], ["In", "8f", 0.1484, 0.4342, 0.8464], ["S", "4e", 0, 0.4311, 0.25], ["S", "4e", 0, 0.949, 0.25], ["S", "8f", 0.0446, 0.3152, 0.9473], ["S", "8f", 0.2019, 0.0636, 0.5546], ["S", "8f", 0.2402, 0.1917, 0.2465]], "relaxed_in": "r²SCAN", "starting_structure": "a measured one from the Crystallography Open Database", "before_relaxation": {"space_group": "C2/c", "cell": {"a": 11.003, "b": 10.995, "c": 15.021, "beta": 100.6}, "sites": [["K", "8f", 0.0342, 0.1874, 0.384], ["K", "8f", 0.2168, 0.4382, 0.1165], ["In", "8f", 0.1004, 0.1885, 0.6552], ["In", "8f", 0.1478, 0.4361, 0.8448], ["S", "4e", 0, 0.4284, 0.25], ["S", "4e", 0, 0.9487, 0.25], ["S", "8f", 0.0485, 0.3129, 0.9464], ["S", "8f", 0.2017, 0.0643, 0.5557], ["S", "8f", 0.2403, 0.1879, 0.2494]]}}, "values": {"volume_Å3_per_atom": 28.41, "density_g_per_cm3": 3.19, "formation_energy_eV_per_atom": -1.166, "cohesive_energy_eV_per_atom": 3.46, "band_gap_eV": 2.66, "least_direct_gap_eV": 2.66, "magnetic_order": "none"}, "measured": ["Measured at an unlisted temperature: a = 11.003 Å, b = 10.995 Å, c = 15.021 Å and β = 100.60° (Eisenmann and Hofmann, Zeitschrift für Kristallographie 195, 318, 1991; COD 8104474). The relaxed volume is 1.8% larger. In the measured cell, the relaxed fractional coordinates put every atom within 0.11 Å of its measured place."], "notes_on_the_results": {"notes": ["Relaxed KInS₂: space group C2/c, 32 atoms in the primitive cell, 28.41 Å³ per atom, 3.19 g/cm³", "Neighbours: K1 has 7 S (6 at 3.19 to 3.33 and 1 at 3.94 Å) and 3 K (1 at 3.90, 1 at 3.93 and 1 at 3.94 Å) [1 more S at 4.11 Å]. K2 has 7 S (6 at 3.22 to 3.42 and 1 at 3.87 Å) and 3 In (1 at 3.88, 1 at 3.92 and 1 at 4.03 Å) [1 more S at 4.20 Å]. In1 and In2 have 4 S at 2.46 to 2.48 Å [InS₄ tetrahedron, angles 104 to 114°]. S1, S2 and S5 have 2 In at 2.47 to 2.48 Å (106° apart) and 4 K at 3.30 to 3.42 Å. S3 and S4 have 2 In at 2.46 to 2.47 Å (104 to 106° apart) and 3 K (2 at 3.19 to 3.23 and 1 at 3.87 to 3.94 Å). The shortest In–In distance is 3.89 Å.", "Formation energy: −1.166 eV per atom, from bcc K (space group Im-3m), tetragonal In (space group I4/mmm) and orthorhombic S₈ (space group Fddd).", "Magnetism: no moments survive from a start with parallel spins.", "Band gap (r²SCAN): 2.66 eV, direct, at Γ. The valence bands are as high at a point near k = (0.12, 0.13, −0.04), to within 0.01 eV. Here k is in the reciprocal axes of the conventional cell."]}, "run_times": {"this_calculation": ["The learned potential PET-MAD, first guess at the structure, which DFT may not use (32 atoms): 13 s on 4 vCPUs (AMD EPYC).", "r²SCAN single point, 2 runs (32 atoms): 9 s (12 k-points, spin-polarised) and 11 s (48 k-points) on 16 vCPUs (AMD EPYC).", "r²SCAN relaxation (32 atoms, 12 k-points, 7 steps): 13 s on 16 vCPUs (AMD EPYC).", "r²SCAN single point with band energies, 5 runs (32 atoms, 12 k-points): from 8 s (bands at 8 k-points) to 18 s (bands at 42 k-points) on 16 vCPUs (AMD EPYC), summing to 60 s.", "Together these used 26 vCPU-minutes."]}}